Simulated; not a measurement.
{"formula": "Ca3GeO", "space_group": "Pnma", "property": "electric field gradients and quadrupole couplings", "method": {"name": "r²SCAN", "program": "dft", "known_error": "In our tests on 74 crystals, 83 quadrupole couplings of various elements lay typically 10% from the measured ones, and within 25% four times in five, though small ones can be far off."}, "notes": ["The gradients are for atoms at rest. Vzz is the tensor's principal value of largest size. A coupling is the size of eQVzz/h, for the isotope's tabulated quadrupole moment Q (Stone, IAEA, INDC(NDS)-0833, 2021). A site's number counts its element's sites in the structure's order."], "caution": "Some of these results are doubtful; see the notes after them.", "structure": {"cell": {"a": 6.649, "b": 9.413, "c": 6.669}, "sites": [["Ca", "4c", 0.002, 0.25, 0.0383], ["Ca", "8d", 0.2351, 0.0195, 0.7351], ["Ge", "4c", 0.4933, 0.25, 0.9989], ["O", "4a", 0, 0, 0]], "relaxed_in": "r²SCAN", "starting_structure": "a calculated one from the Alexandria database"}, "values": {"sites": {"Ca1": {"Vzz_1e21_V_per_m2": -3.55, "asymmetry": 0.08, "isotope": "43Ca", "quadrupole_coupling_size_MHz": 3.5, "highest_NQR_line_MHz": 0.75}, "Ca2": {"Vzz_1e21_V_per_m2": -3.61, "asymmetry": 0.05, "isotope": "43Ca", "quadrupole_coupling_size_MHz": 3.56, "highest_NQR_line_MHz": 0.763}, "Ge": {"Vzz_1e21_V_per_m2": -1.72, "asymmetry": 0.8, "isotope": "73Ge", "quadrupole_coupling_size_MHz": 8.16, "highest_NQR_line_MHz": 1.29}, "O": {"Vzz_1e21_V_per_m2": 0.062, "asymmetry": 0.87, "Vzz_axis": "at 37° to its shortest bond (to Ca)", "isotope": "17O", "quadrupole_coupling_size_MHz": 0.038, "highest_NQR_line_MHz": 0.01}}}, "ground_state": {"method": "r²SCAN", "program": "dft", "energy_above_hull_meV_per_atom": 0, "magnetic_order": "none"}, "notes_on_the_results": {"notes": ["By Löwdin's projections, O's p orbital along the axis of Vzz holds 1.69 electrons, and the two across it 1.69 each on average. These counts move charge from anions to cations, so they compare only between sites with like neighbours, and to about 0.03 electron. In our tests an imbalance of under 0.2 electron followed the gradient poorly.", "Where the asymmetry is near 1, Vzz's sign and axis say little.", "The remaining notes are on the crystal's structure and ground state.", "In r²SCAN, a gap as narrow as this crystal's is often half the real one, or less."]}, "run_times": {"this_property": ["r²SCAN single point with electric field gradients (20 atoms, 96 k-points): 22 s on 4 vCPUs (AMD EPYC).", "r²SCAN single point (20 atoms, 96 k-points): 40 s on 4 vCPUs (AMD EPYC).", "Together these used 4.1 vCPU-minutes."]}}